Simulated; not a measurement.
{"formula": "RbInMo2O8", "space_group": "P-3m1", "property": "band gap", "method": {"name": "HSE06, without phonons or spin–orbit coupling, but for the values that name the coupling", "program": "dft"}, "notes": ["The remaining notes are on the crystal's structure and ground state.", "A real form can lie above another if it is made at high pressure or temperature. DFT can also misrank two forms, as r²SCAN puts rutile above anatase, and hcp Co above bcc."], "structure": {"cell": {"a": 5.855, "c": 7.593}, "sites": [["Rb", "1a", 0, 0, 0], ["In", "1b", 0, 0, 0.5], ["Mo", "2d", "1/3", "2/3", 0.2559], ["O", "2d", "1/3", "2/3", 0.0294], ["O", "6i", 0.1667, 0.8333, 0.3292]], "relaxed_in": "r²SCAN", "starting_structure": "a calculated one from the Materials Project"}, "values": {"band_gap_eV": 5.71, "gap_type": "direct", "valence_top_at": "M", "conduction_bottom_at": "M", "least_direct_gap_eV": 5.71, "band_gap_with_spin_orbit_eV": 5.7}, "ground_state": {"method": "r²SCAN", "program": "dft", "energy_above_hull_meV_per_atom": 7, "band_gap_eV": 4.63, "magnetic_order": "none"}, "notes_on_the_results": {"notes": ["The gap with spin–orbit coupling is HSE06's, less the 0.01 eV that the coupling takes from the gap in r²SCAN on this structure.", "The remaining notes are on the crystal's structure and ground state.", "The crystal lies 7 meV per atom above another structure of this formula, a measured one (COD 1526668) in space group Pnma."], "on_the_method": {"known_error": "In our tests on 35 oxides of early transition metals to which it gave over 4 eV, HSE06's gap was always wider than the measured one, mostly an edge of absorption, by 1.0 eV on average."}}, "run_times": {"this_property": ["HSE06 single point with band energies (12 atoms, 36 k-points, bands at 3 k-points): 16 s on 16 vCPUs (AMD EPYC).", "r²SCAN+SOC single point with band energies (12 atoms, 48 k-points, with a search for the band edges over many further k-points): 9 s on 16 vCPUs (AMD EPYC).", "Together these used 6.7 vCPU-minutes.", "Of these, the runs added for a study of the band edges with spin–orbit coupling (methods run: r²SCAN+SOC) used 2.4 vCPU-minutes.", "A calculation may also rest on runs that weren't added for it."]}}